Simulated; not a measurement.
{"formula": "Cs2Gd2Se3S", "space_group": "P3m1", "property": "Mössbauer parameters", "of": {"nucleus": "155Gd"}, "method": {"name": "r²SCAN+rVV10", "program": "dft", "known_error": "In our tests its isomer shifts missed 17 measured ones by 0.02 mm/s on average, of a range of 0.7."}, "notes": ["The parameters are for atoms at rest. Velocities are for the γ ray of 86.5 keV. The coupling is eQVzz, for the ground level's tabulated quadrupole moment Q of +1270 mb (Stone, IAEA, INDC(NDS)-0833, 2021). A site's number counts its element's sites in the structure's order.", "The isomer shift is against a source in SmPd₃, from the density at the nucleus by a straight line that is fitted to the measured shifts of 17 sites. Thirteen of those sites are in closely related silicides, and none is in an oxide. In our tests on three metals, Vzz was 0.4 to 1.6 times the measured one.", "Spin–orbit coupling is left out, which can move the gradients at and beside Gd. In our tests it moved some heavy elements' by next to nothing, and Bi's in Bi₂Se₃ by over half.", "The gradients are those of the magnetic state, whose order, uneven filling of the orbitals or slight distortion can give a site a gradient or an asymmetry that the structure's symmetry forbids.", "The remaining notes are on the crystal's structure and ground state.", "The gap in r²SCAN+rVV10 is typically 20 to 30% too narrow, by our tests.", "r²SCAN+rVV10 can choose the wrong magnetic order, or give one to a crystal that really has none."], "values": {"sites": {"Gd1": {"isomer_shift_mm_per_s": 0.53, "quadrupole_coupling_mm_per_s": 2.41, "Vzz_1e21_V_per_m2": 5.48, "asymmetry": 0.01, "Vzz_axis": "along c"}, "Gd2": {"isomer_shift_mm_per_s": 0.52, "quadrupole_coupling_mm_per_s": 1.19, "Vzz_1e21_V_per_m2": 2.7, "asymmetry": 0.02, "Vzz_axis": "along c"}}, "mean_isomer_shift_mm_per_s": 0.52}, "structure": {"cell": {"a": 4.215, "c": 16.47}, "sites": [["Cs", "1a", 0, 0, 0], ["Cs", "1b", "1/3", "2/3", 0.4928], ["Gd", "1c", "2/3", "1/3", 0.239], ["Gd", "1c", "2/3", "1/3", 0.7466], ["Se", "1a", 0, 0, 0.3358], ["Se", "1a", 0, 0, 0.6507], ["Se", "1b", "1/3", "2/3", 0.8429], ["S", "1b", "1/3", "2/3", 0.1527]], "relaxed_in": "r²SCAN+rVV10", "starting_structure": "a calculated one from the Open Quantum Materials Database"}, "ground_state": {"method": "r²SCAN+rVV10", "program": "dft", "energy_above_hull_meV_per_atom": 3, "magnetic_order": "antiferromagnetic"}, "notes_on_the_results": {"notes": ["No hyperfine field is given, since in our tests at Eu and Gd its contact part was 3 to 8 times the whole measured field."]}, "run_times": {"this_property": ["r²SCAN+rVV10 single point with electric field gradients (16 atoms, 144 k-points, spin-polarised): 70 s on 16 vCPUs (AMD EPYC)."]}}